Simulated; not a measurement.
{"formula": "K2Ag3Br8", "space_group": "C2/m", "property": "orbital make-up of the electronic states", "method": {"name": "r²SCAN+rVV10, with Löwdin's projections of the states", "program": "our DFT code", "known_error": "In our tests on 61 crystals, our DFT code and VASP agreed within 0.05 eV on a centre and 1 point on a share nine times in ten, but another choice of orbitals often changes a share by 10 to 60% of itself, and typically moves a centre by 0.1 eV, or by 0.3 for an early metal's d and 0.7 for a metal's p."}, "notes": ["Our DFT code projects the states on free atoms' orbitals, made orthogonal by Löwdin's method, and our own script averages over energy, so counts and shares are approximate.", "A shell's centre is the mean energy of the middle 80% of its filled states, over all its element's atoms, and its marks are the means around their 10% and 90% points. Its count includes its share of the bonds, so a formally empty shell has one too.", "Energies are from the Fermi level, and states are counted down to −12 eV, or −17 for K 3p and Br 4p. A shell may have gaps between its marks, so its centre is a mean and needn't be a level. Weight in a distant band can pull a mark far out, and the centre too.", "Densities of states are of both spins, and are converged to about 5%, except beside narrow peaks and in dips. Those at the Fermi level are averaged over about 0.1 eV, so beside a steep edge they take in its tail.", "The empty d shell of K isn't projected on, though those of Ca, Sr and Ba are. So the other atoms' figures take in part of that weight, and can read up to about a fifth higher than they would beside one of those three.", "The rest of the states lies in shells that aren't named, such as most elements' outer s, or in no orbital, as between the atoms. Most metals' empty p shells aren't projected on, so their neighbours' counts and shares take in part of that weight.", "These states are calculated without spin–orbit coupling, which would split Br 4p.", "The remaining notes are on the crystal's structure and ground state.", "Without a U, r²SCAN+rVV10 can turn an insulating oxide or halide with moments into a metal.", "r²SCAN+rVV10 can give a metal moments that are too large, or that the real one lacks, and can choose the wrong order."], "caution": "The crystal's structure or ground state is in some doubt; see the notes after the results.", "structure": {"cell": {"a": 14.242, "b": 7.48, "c": 8.068, "beta": 104.97}, "sites": [["K", "4i", 0.2747, 0, 0.8159], ["Ag", "2a", 0, 0, 0], ["Ag", "4h", 0, 0.2454, 0.5], ["Br", "4i", 0.1209, 0, 0.4393], ["Br", "4i", 0.371, 0, 0.4945], ["Br", "8j", 0.0949, 0.2407, 0.8926]], "relaxed_in": "r²SCAN+rVV10", "starting_structure": "a calculated one from the Alexandria database"}, "values": {"filled_shells": {"K 3p": {"electrons_per_atom": 6.0, "centre_eV": -12.76, "lower_mark_eV": -12.8, "upper_mark_eV": -12.7}, "Ag 4d": {"electrons_per_atom": 9.6, "centre_eV": -3.57, "lower_mark_eV": -4.8, "upper_mark_eV": -1.6}, "Br 4p": {"electrons_per_atom": 5.5, "centre_eV": -2.25, "lower_mark_eV": -4.3, "upper_mark_eV": -0.9}}, "states_at_the_fermi_level_per_eV_per_atom": 0.48, "mean_states_per_eV_per_atom_in_ranges_from_the_fermi_level": {"−1.5 to 0 eV": 0.86, "−0.3 to 0 eV": 0.41, "0 to 0.3 eV": 0.56, "0 to 1.5 eV": 0.15}, "shares_at_the_fermi_level_percent": {"Br 4p": 72, "Ag 4d": 26, "the rest": 2}, "states_at_the_fermi_level_per_eV_per_atom_of_its_element": {"Ag 4d": 0.55, "Br 4p": 0.56}}, "ground_state": {"method": "r²SCAN+rVV10", "program": "our DFT code", "energy_above_hull_meV_per_atom": 67, "magnetic_order": "antiferromagnetic", "kind_of_order_is_decided_in_this_method": false}, "notes_on_the_results": {"notes": ["Within 1.5 eV of the Fermi level the density of states, per eV and atom and averaged over about 0.1 eV, is highest (1.91) at −1.35 eV. It stays above half of that from −2.12 to −0.78 eV, which reaches beyond those 1.5 eV. Within 1.5 eV of the Fermi level it is lowest (0.000) at the upper end of that range.", "The remaining notes are on the crystal's structure and ground state.", "The magnetic order is undecided, since the lowest states are too close to rank with confidence."]}, "run_times": {"this_property": ["Our DFT code, r²SCAN+rVV10 single point with density of states (26 atoms, 6×6×6 k-mesh, 10×10×10 k-mesh for the density of states, spin-polarised): 16 min on 16 vCPUs (Intel Xeon)."]}}